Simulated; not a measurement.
{"formula": "Hf2AgAu3", "space_group": "P4mm", "property": "altermagnetism and spin splitting", "method": {"name": "r²SCAN", "program": "dft", "known_error": "Its classing of a given order agreed with a second analysis for all 137 antiferromagnets in our tests, so it is as sure as the calculated order and structure."}, "notes": ["The values leave out spin–orbit coupling."], "caution": "The crystal's structure or ground state is in some doubt; see the notes after the results.", "structure": {"cell": {"a": 3.545, "c": 8.769}, "sites": [["Hf", "1a", 0, 0, 0], ["Hf", "1b", 0.5, 0.5, 0.4937], ["Ag", "1a", 0, 0, 0.6693], ["Au", "1a", 0, 0, 0.3336], ["Au", "1b", 0.5, 0.5, 0.1642], ["Au", "1b", 0.5, 0.5, 0.8272]], "relaxed_in": "r²SCAN", "starting_structure": "a calculated one from the Open Quantum Materials Database"}, "values": {"is_altermagnet": false, "largest_spin_moment_within_a_sphere_μB": 0.16}, "ground_state": {"method": "r²SCAN", "program": "dft", "energy_above_hull_meV_per_atom": 42, "magnetic_order": "antiferromagnetic", "kind_of_order_is_decided_in_this_method": false}, "notes_on_the_results": {"notes": ["In the calculated order, spins are parallel out to 5.01 Å, and opposed in all of the Hf1–Hf2 pairs at 5.10 Å and in none at 7.08 Å. An element's sites are numbered as they come in the structure. The real crystal's pattern can be another.", "It isn't an altermagnet, since a translation takes one spin's atoms to the other's, which makes the two spins' bands the same at every k-point. None of the orders that were searched is one.", "The remaining notes are on the crystal's structure and ground state.", "The magnetic order is undecided, since the lowest states are too close to rank with confidence. DFT often gives a metal weak moments that the real one lacks, so this one's may not be real."]}}